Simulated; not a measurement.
{"formula": "Mg2MnSnO6", "space_group": "R3", "property": "electric field gradients and quadrupole couplings", "method": {"name": "r²SCAN+U (U = 1.7 eV on Mn)", "program": "dft", "known_error": "In our tests on 74 crystals, none a known magnet or with a U, 83 quadrupole couplings lay typically 10% from the measured ones, but small ones can be far off, and in four salts with nearly degenerate d orbitals Fe's Mössbauer splittings were mostly 1.6 to 3 times too large."}, "notes": ["The gradients are for atoms at rest. Vzz is the tensor's principal value of largest size. A coupling is the size of eQVzz/h, for the isotope's tabulated quadrupole moment Q (Stone, IAEA, INDC(NDS)-0833, 2021). A site's number counts its element's sites in the structure's order.", "Spin–orbit coupling is left out, which can move the gradients at and beside Sn. In our tests it moved some heavy elements' by next to nothing, and Bi's in Bi₂Se₃ by over half.", "The gradients are those of the magnetic state, whose order, uneven filling of the orbitals or slight distortion can give a site a gradient or an asymmetry that the structure's symmetry forbids. Where it makes a site's atoms differ, the largest is given. An NQR line leaves out the hyperfine field of that order, which would split it.", "The remaining notes are on the crystal's structure and ground state.", "In our tests on oxides, the gap in r²SCAN with a U missed measured ones by 0.5 eV on average, and was about as often too wide as too narrow.", "r²SCAN+U can choose the wrong magnetic order, or give one to a crystal that really has none."], "structure": {"cell": {"a": 5.111, "c": 13.644}, "sites": [["Mg", "3a", 0, 0, 0], ["Mg", "3a", 0, 0, 0.4959], ["Mn", "3a", 0, 0, 0.7028], ["Sn", "3a", 0, 0, 0.2087], ["O", "9b", 0.0383, 0.3402, 0.7721], ["O", "9b", 0.0465, 0.6753, 0.2769]], "relaxed_in": "r²SCAN+U (U = 1.7 eV on Mn)", "starting_structure": "a calculated one from the Alexandria database"}, "values": {"sites": {"Mg1": {"Vzz_1e21_V_per_m2": 1.16, "asymmetry": 0.0, "isotope": "25Mg", "quadrupole_coupling_size_MHz": 5.57, "highest_NQR_line_MHz": 1.67}, "Mg2": {"Vzz_1e21_V_per_m2": 0.73, "asymmetry": 0.0, "isotope": "25Mg", "quadrupole_coupling_size_MHz": 3.53, "highest_NQR_line_MHz": 1.06}, "Mn": {"Vzz_1e21_V_per_m2": -0.073, "asymmetry": 0.0, "Vzz_axis": "along c", "isotope": "55Mn", "quadrupole_coupling_size_MHz": 0.583, "highest_NQR_line_MHz": 0.175}, "Sn": {"Vzz_1e21_V_per_m2": 2.16, "asymmetry": 0.0}, "O1": {"Vzz_1e21_V_per_m2": 9.06, "asymmetry": 0.4, "isotope": "17O", "quadrupole_coupling_size_MHz": 5.61, "highest_NQR_line_MHz": 1.63}, "O2": {"Vzz_1e21_V_per_m2": 9.15, "asymmetry": 0.38, "isotope": "17O", "quadrupole_coupling_size_MHz": 5.67, "highest_NQR_line_MHz": 1.66}}}, "ground_state": {"method": "r²SCAN+U", "program": "dft", "energy_above_hull_meV_per_atom": 63, "magnetic_order": "ferromagnetic"}, "notes_on_the_results": {"notes": ["By Löwdin's projections, Mn's d orbitals hold 4.94 electrons, and dxy + dx²−y² − (dxz + dyz)/2 − dz² is −0.01, with z along the axis of Vzz. These counts move charge from anions to cations, so they compare only between sites with like neighbours, and to about 0.03 electron. A positive imbalance makes Vzz more positive, but uneven p orbitals, which aren't counted, often outweigh it."]}, "run_times": {"this_property": ["r²SCAN+U single point with electric field gradients (10 atoms, 8×8×8 k-mesh, spin-polarised): 23 s on 16 vCPUs (AMD EPYC).", "r²SCAN+U single point (10 atoms, 8×8×8 k-mesh, spin-polarised): 26 s on 16 vCPUs (AMD EPYC).", "Together these used 13 vCPU-minutes."]}}